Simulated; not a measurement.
{"formula": "La6MnGe2S14", "space_group": "P3", "property": "vacancy", "of": {"defect": "La vacancy", "site": ["La", "3d", 0.3563, 0.2307, 0.5061], "charge": 0}, "method": {"name": "r²SCAN supercell, relaxed in a fixed cell", "program": "dft", "known_error": "In 25 pure metals the vacancy's energy was 0.3 eV from the measured one on average and up to 1.1 eV off, and five vacancies other than O's in compounds with a gap were 0.2 to 1.1 eV too low; no alloy or metallic compound was checked, and of magnetic compounds only two oxides, whose O vacancies were 0.3 and 0.9 eV too high."}, "notes": ["It is in an antiferromagnetic supercell of 92 atoms that repeats every 11.9 Å.", "In the compound the chemical potential of La is at most its element's, and wherever it is lower, the vacancy costs less by as much.", "Only the neutral defect was calculated, though in a crystal with a gap a charged one may cost less.", "An element's sites are numbered in the order in which the structure lists them.", "The remaining notes are on the crystal's structure and ground state.", "r²SCAN can choose the wrong magnetic order, or give one to a crystal that really has none."], "caution": "The crystal's structure or ground state is in some doubt; see the notes after the results.", "structure": {"cell": {"a": 10.392, "c": 5.843}, "sites": [["La", "3d", 0.1245, 0.3567, 0], ["La", "3d", 0.3563, 0.2307, 0.5061], ["Mn", "1a", 0, 0, 0.2395], ["Ge", "1b", "1/3", "2/3", 0.5827], ["Ge", "1c", "2/3", "1/3", 0.0909], ["S", "1b", "1/3", "2/3", 0.2103], ["S", "1c", "2/3", "1/3", 0.7178], ["S", "3d", 0.0864, 0.2436, 0.4753], ["S", "3d", 0.1089, 0.5883, 0.732], ["S", "3d", 0.2435, 0.1595, 0], ["S", "3d", 0.5216, 0.1084, 0.2381]], "relaxed_in": "r²SCAN", "starting_structure": "a guess, made by putting other elements into another crystal's structure, and relaxing or resizing it with learned potentials"}, "values": {"formation_energy_with_its_atom_put_in_its_element_eV": 8.03, "the_same_with_no_atom_moved_eV": 9.53, "element_as": "double hcp La (space group P6_3/mmc)", "change_of_net_moment_muB": 1.0}, "ground_state": {"method": "r²SCAN", "program": "dft", "energy_above_hull_meV_per_atom": 0, "magnetic_order": "antiferromagnetic"}, "notes_on_the_results": {"notes": ["Of the sites that DFT relaxed, the cheapest is La2.", "Relaxing moves the nearest atoms: 8 S by between 0.08 Å inwards and 0.36 Å outwards.", "The crystal's gap in r²SCAN is 1.79 eV, and the vacancy leaves 3.0 empty states in it, about 0.6 eV above the valence band. Further empty levels lie down to about 0.2 eV under the conduction band.", "A learned potential (PET-OMat) gave DFT its first guesses, and found no other low minimum by pushing the atoms around this vacancy. From the undistorted crystal, DFT reached the same energy. 24 further starting structures for DFT, on three of the sites, had a new bond between two of the vacancy's anions, or one anion moved into the empty site. Those gave no clearly lower form. Also relaxed: another La2 from its first guess, 0.02 eV higher (its largest move is S's 0.36 Å); a third La2 from its first guess, 0.03 eV higher (its largest move is S's 0.36 Å); La1, 0.03 eV higher (its largest move is S's 0.32 Å); another La1 from its first guess, 0.05 eV higher; a third La1 from its first guess, 0.06 eV higher; a third La1 from the undistorted crystal, 0.08 eV higher; another La1 from the undistorted crystal, 0.13 eV higher; La2 from a starting structure with an anion in the empty site, 0.54 eV higher; a third La2 from a starting structure with bonded anions, 0.61 eV higher; another La2 from a starting structure with bonded anions, 0.62 eV higher; La2 from a starting structure with bonded anions, 0.65 eV higher; a third La2 from a starting structure with bonded anions, 0.85 eV higher; and 14 more. A hybrid might put the form with bonded anions lowest, since a functional without exact exchange favours holes that are spread out. HSE with 34.5% exact exchange and spin–orbit coupling puts the Te–Te pair of CdTe's Cd vacancy 0.52 eV under the tetrahedral form (Kavanagh et al., arXiv:2103.00984).", "The remaining notes are on the crystal's structure and ground state.", "Without a U, the gap in r²SCAN of a compound with moments on an open d shell can be several times too narrow."]}, "run_times": {"this_property": ["The learned potential PET-OMat, relaxations of a supercell with a vacancy (91 atoms, 6 defect positions): 2.3 min on 16 vCPUs (Intel Xeon).", "r²SCAN relaxation in a fixed cell, 37 runs (4 k-points, spin-polarised): from 2.9 min (92 atoms, 5 steps) to 23 min (91 atoms, 28 steps) on 16 vCPUs (Intel Xeon), summing to 4.5 h.", "r²SCAN single point, 16 runs (spin-polarised): from 29 s (46 atoms, 8 k-points) to 5.8 min (91 atoms, 8 k-points) on 16 vCPUs (Intel Xeon), summing to 34 min.", "Together these used 82 vCPU-hours.", "Its runs, timed or not, include those on the perfect crystal, but not any shared ones behind its element's energy."]}}